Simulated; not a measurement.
{"fragment": "CH3CH2O", "formula": "C2H5O", "covered_by": "hfac*, 2 in the cell, or 1.3 a nm²", "abbreviations": {"hfac": "hexafluoroacetylacetonate, C5HO2F6"}, "face": "Rh(111)", "about": "Part of a network of reactions for the thermal atomic layer deposition of Rh on itself. The slab was cut from the crystal at rev-vdW-DF2's lattice (a = 3.811 Å), and is 6.6 Å thick, with its lowest 50% of atoms held. In rev-vdW-DF2's tests of this slab with Cl, CO and an adatom, a finer k-mesh than the energies' moved an energy of adsorption by up to 0.01 eV (0.6%), a wider cell (where the site was the same) by 0.04 eV (2.1%), and more held layers by 0.06 eV (3.0%), where the percentages are of those energies' mean size. The clean slab has no moment in rev-vdW-DF2, but r²SCAN+rVV10 has a magnetic state that is 3 meV an atom lower, which isn't used.", "method": "Plane-wave PAW DFT in our DFT code. rev-vdW-DF2 made the structures and vibrations, from starts that learned potentials proposed, and r²SCAN+rVV10, optB88-vdW and RPBE are single points on those structures. optB88-vdW is close kin to rev-vdW-DF2, so their agreement shows little. RPBE has no dispersion, so it binds large fragments too weakly, to the slab and to each other. A star marks what is adsorbed. Energies are electronic, with no zero-point energy unless they say so. PET-MAD ran with D3 dispersion. The slab is Rh100, with its lowest 50 atoms held, in a cell of 1.57 nm² by 25 Å, with a dipole correction. Its k-mesh is 2×2 shifted for structures and 3×3 for energies, which are extrapolated from a Gaussian smearing of 0.2 eV. Each energy had a search for lower electronic states. rev-vdW-DF2's also tested for a magnet, and the other methods have spin only where it found one. In a bond or a structure the slab's atoms are marked (s) and the layer's (l), and z is from the slab's highest atom under the layer alone. Atoms count as bonded within 1.22 times the sum of their covalent radii plus 0.1 Å, and hollows of different stacking aren't told apart. Wavenumbers are with the slab held still, so by the reduced mass the stretch of a bond to one of its atoms is too low, by up to about half where that atom is much the lighter. The layer is held still too, so the stretch of a heavy atom's bond to one of its light atoms can be several times too low. The layer's copies are spectators, and whatever the equation names is added to them. Every structure has that same count, which stay whole on the slab but are arranged anew, and its energy is taken against the layer alone, as its own search arranged it, which needn't be the lowest way. What is added can squeeze the spectators into the rest of a small cell, which can cost more than on a wide face at this coverage. Only a metal atom that is added, bare or in a complex, may bond to spectators, and not if one of its ligands is their like. Any other bond to one counts as another species, and so as another step. Whether such a layer would form, or last at a process's temperature, isn't tested here.", "the_layer_alone_in_rev-vdW-DF2": {"copies_by_their_bonds": {"C to 1 Rh (×3); O to 1 Rh; O to 2 Rh": 2}}, "known_errors": ["Against 9 binding energies of H, O and small molecules on Ru, Rh and Ir, derived from measurements, the mean absolute error was 0.33 eV (29% of the mean size) in rev-vdW-DF2, 0.49 (43%) in r²SCAN+rVV10, 0.33 (29%) in optB88-vdW and 0.29 (25%) in RPBE. In rev-vdW-DF2, all of them were too strong. RPBE's error is mostly that of NH₃ and two alkanes, which it binds too weakly or not at all. In rev-vdW-DF2, 7 differences between them of over 0.2 eV (0.61 on average) were 25% off, and 100% had the right sign. So rev-vdW-DF2 missed our pass mark (0.2 eV and 25%, with differences under 50% off and 85% right in sign). Trends between faces are barely tested. No measured case had a halogen, a precursor or a large ligand, or was on Mo or a compound.", "That check is of clean faces. Among spectators only two values were checked, water's binding among O on Ru and CO's barrier to burning among O on Rh (with 0.44 of a layer, against the measured 0.5), and the mean absolute error was 0.18 eV (20% of the mean size) in rev-vdW-DF2, 0.33 (37%) in r²SCAN+rVV10, 0.18 (21%) in optB88-vdW and 0.27 (30%) in RPBE. These are too few for a pass.", "A lower arrangement may exist. A fragment that is no step's reactant has seldom had such a start.", "Of 161 random states and tops on covered faces, a search twice as long from another seed found one lower by over 0.1 eV for 29 (18%), by 1.12 eV at most, and only a higher one for 25. It found one for 1 of the 2 that had none.", "In 14 random cases with no spin in the narrower cells, VASP's r²SCAN+rVV10 gave the saddles' heights over their two ends within 0.008 eV of this program's on average (1.0% of their mean size), and 0.04 eV at worst."], "search": "The learned potential PET-MAD relaxed 73 starts, and then 32 changes to the lowest. Some were set aside, as it broke up (2 starts); it bonded to a spectator (1 start). Another learned potential relaxed the lowest again. DFT relaxed 4 of the proposed structures.", "reaction": "2 CH4(g) + H2O(g) → CH3CH2O* + 2.5 H2(g)", "its_energy_eV": {"covered": {"rev-vdW-DF2": 0.96, "r²SCAN+rVV10": 0.98, "optB88-vdW": 0.82, "RPBE": 2.19, "range": "1.37 eV, 111% of their mean size (0.16 eV without RPBE)", "signs": "agree"}, "clean": {"rev-vdW-DF2": 1.19, "r²SCAN+rVV10": 1.19, "optB88-vdW": 1.1, "RPBE": 2.33}}, "rise_from_the_clean_face_eV": {"rev-vdW-DF2": -0.24, "r²SCAN+rVV10": -0.21, "optB88-vdW": -0.28, "RPBE": -0.14, "range": "0.14 eV, 64% of their mean size (0.07 eV without RPBE)", "signs": "agree"}, "in_rev-vdW-DF2": {"bonded": "O to 3 Rh", "bonded_on_the_clean_face": "O to 3 Rh", "bonds_to_the_slab_Å": {"O8–Rh(s)": [2.11, 2.12, 2.15]}, "own_bonds_Å": {"C1–H2": 1.1, "C1–H3": 1.1, "C1–H4": 1.1, "C1–C5": 1.51, "C5–H6": 1.1, "C5–H7": 1.1, "C5–O8": 1.45}, "bader_charge_e": -0.33, "bader_charges_e": {"C1": 0.02, "H2": 0.02, "H3": 0.03, "H4": 0.01, "C5": 0.43, "H6": 0.05, "H7": 0.07, "O8": -0.95}, "work_function_eV": {"the_layer_alone": 5.93, "with_it": 5.6}, "wavenumbers_cm-1": "53 64 131 193 232 293 336 492 789 838 970 1063 1116 1246 1327 1351 1423 1427 1442 2929 2952 2986 3011 3012", "to_the_nearest_spectators_Å": ["H7–O(l) 2.45", "H6–F(l) 2.54"], "structure_Å": "C1 0.00 0.00 3.14; H2 -0.85 0.56 2.72; H3 -0.05 0.07 4.24; H4 -0.10 -1.06 2.86; C5 1.32 0.56 2.66; H6 2.18 0.02 3.07; H7 1.42 1.64 2.89; O8 1.41 0.45 1.21; Rh(s) 1.42 -1.17 -0.20; Rh(s) 0.05 1.21 -0.22; Rh(s) 2.79 1.21 -0.22; O(l) 1.15 3.82 1.80; F(l) 4.15 -1.50 2.57"}, "notes": ["Some of the clean face's values are from a cell of another width."], "run_times": ["a search for a fragment's layers with the learned potential PET-MAD (184 atoms): 4,902 s on 16 vCPUs (AMD EPYC).", "anneals by molecular dynamics, and relaxations with a learned potential, and not DFT (128 atoms): 99 s on one shared H100.", "relaxations with a learned potential, and not DFT, 2 runs (128 to 136 atoms): 2 s each on one shared H100.", "rev-vdW-DF2 relaxation of a slab in our DFT code, 8 runs (128 to 136 atoms): 282 to 1,052 s each on 16 vCPUs (AMD EPYC, Intel Xeon).", "rev-vdW-DF2 single point on a slab in our DFT code, with a search for lower electronic states, 4 runs (128 to 136 atoms): 104 to 2,424 s each on 16 vCPUs (AMD EPYC, Intel Xeon).", "a search for a fragment's poses with the learned potential PET-MAD (108 atoms): 665 s on 16 vCPUs (Intel Xeon).", "a search for a fragment's poses among spectators with the learned potential PET-MAD (136 atoms): 525 s on 16 vCPUs (AMD EPYC).", "r²SCAN+rVV10 single point on a slab in our DFT code, with a search for lower electronic states, 2 runs (128 to 136 atoms): 672 to 762 s each on 16 vCPUs (Intel Xeon).", "optB88-vdW single point on a slab in our DFT code, with a search for lower electronic states, 2 runs (128 to 136 atoms): 170 to 548 s each on 16 vCPUs (AMD EPYC, Intel Xeon).", "RPBE single point on a slab in our DFT code, with a search for lower electronic states, 2 runs (128 to 136 atoms): 91 to 270 s each on 16 vCPUs (AMD EPYC, Intel Xeon).", "rev-vdW-DF2 force constants of an adsorbate by finite differences in our DFT code, 2 runs (136 atoms): 864 to 985 s each on 16 vCPUs (AMD EPYC)."]}